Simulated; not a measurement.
{"material": "amorphous Ca₀.₉Al₀.₁O₀.₉N₀.₁ on GaN", "family": "amorphous insulators on GaN and silicon carbide", "design": {"channel": "GaN", "host": "Ca", "guest": "Al", "share": 0.1, "nitrogen": 0.1}, "what": "one periodic stack of amorphous Ca₀.₉Al₀.₁O₀.₉N₀.₁ and GaN(0001), with two interfaces", "formula": "Al6Ca54Ga120H18N126O63", "method": "Quenched from the melt with the learned potential PET-MAD, and partly relaxed in r²SCAN with the channel's inner planes held. The barriers use this stack's line-up, HSE06 edges for the channel, and dielectric-dependent PBE0 edges for the vibrating glass. The channel is two mirrored halves, whose backs are capped with hydrogen and face each other across a gap.", "check_against_measurements": {"summary": "Barriers for holes were compared with 18 photoemission values from three groups, mostly of simple oxides on GaN. A change of insulator within one group's values was 0.63 eV off, against 1.03 eV for predicting no change, but among the metal oxides alone it was hardly better than predicting no change. Barriers for electrons failed the same check (1.6 eV off, no better than no change), and oxynitrides, the interface's own dipole and the other properties are unchecked.", "properties": {"barrier for holes": {"bar": "missed, with an error in a change of 0.63 eV, where 0.5 was allowed and predicting no change gives 1.03", "least_change_taken_as_resolved": "0.65 eV"}}, "failed": {"barrier for electrons": "an error in a change of 1.63 eV, against a bar of 0.50 and 1.60 for predicting no change"}}, "known_limit": "Against 12 measured cases on GaN and SiC, ten of this method's conduction edges were within about 0.8 eV, as often high as low. MgO's was about 3 eV too low, and that of an oxide of Al and Ti 1.5 eV too high. So a change in the barrier for electrons between insulators was no better than predicting none.", "caveats": ["By our own rule, a cell is partly crystallised if its cations' strongest Bragg peak is over half a perfect crystal's. Glassy ones have 0.15 to 0.4 of it, and some lie between.", "The hybrid's gaps of these glasses can miss those of real films by about 2 eV either way. Silica's is 9.9 eV against a measured 8.9 (Afanas'ev and Stesmans, 2000), and MgO's barriers on GaN are 2.3 eV for holes and 0.1 for electrons, against a measured 1.2 and 2.8 (Supardan and colleagues, 2019)."], "quench_ps": 13.8, "partly_crystallised": false, "strongest_bragg_peak_of_the_cations": 0.372, "barriers_ev": {"electrons": null, "holes": null}, "r2scan_gap_at_one_k_point_ev": 0.035, "largest_force_left_ev_angstrom": 0.551, "structure_from_learned_potential": {"lattice_angstrom": [[9.567, 5.524, 0.0], [-9.567, 5.524, 0.0], [0.0, 0.0, 54.67]], "sites_fractional": [["Ga", 0.9949, 0.4946, 0.5154], ["Ga", 0.1712, 0.8323, 0.5065], ["Ga", 0.9998, 0.0003, 0.5051], ["Ga", 0.1817, 0.3432, 0.5151], ["Ga", 0.332, 0.6804, 0.5142], ["Ga", 0.3347, 0.1624, 0.515], ["Ga", 0.5092, 0.5058, 0.5155], ["Ga", 0.6651, 0.8283, 0.5141], ["Ga", 0.5126, 0.0021, 0.505], ["Ga", 0.6637, 0.326, 0.5158], ["Ga", 0.8428, 0.6676, 0.5153], ["Ga", 0.8571, 0.1689, 0.5143], ["N", 0.1593, 0.6607, 0.5009], ["N", 0.3408, 0.0002, 0.501], ["N", 0.1709, 0.168, 0.502], ["N", 0.3435, 0.514, 0.5031], ["N", 0.5031, 0.8317, 0.5], ["N", 0.498, 0.3304, 0.5029], ["N", 0.6769, 0.6689, 0.5022], ["N", 0.8302, 0.9942, 0.5004], ["N", 0.6826, 0.169, 0.5022], ["N", 0.8296, 0.4949, 0.5029], ["N", 0.006, 0.8354, 0.5002], ["N", 0.0125, 0.3396, 0.502], ["Ga", 0.1655, 0.6626, 0.4649], ["Ga", 0.3339, 0.002, 0.464], ["Ga", 0.1698, 0.1702, 0.4652], ["Ga", 0.3355, 0.5019, 0.4668], ["Ga", 0.5001, 0.83, 0.4644], ["Ga", 0.5007, 0.3344, 0.4667], ["Ga", 0.6677, 0.6662, 0.4664], ["Ga", 0.8298, 0.9992, 0.4646], ["Ga", 0.6722, 0.1711, 0.4653], ["Ga", 0.833, 0.4994, 0.4667], ["Ga", 0.9981, 0.8309, 0.4638], ["Ga", 0.0023, 0.3349, 0.4663], ["N", 0.0, 0.5, 0.454], ["N", 0.1667, 0.8333, 0.454], ["N", 0.0, 0.0, 0.454], ["N", 0.1667, 0.3333, 0.454], ["N", 0.3333, 0.6667, 0.454], ["N", 0.3333, 0.1667, 0.454], ["N", 0.5, 0.5, 0.454], ["N", 0.6667, 0.8333, 0.454], ["N", 0.5, 0.0, 0.454], ["N", 0.6667, 0.3333, 0.454], ["N", 0.8333, 0.6667, 0.454], ["N", 0.8333, 0.1667, 0.454], ["Ga", 0.0, 0.5, 0.4182], ["Ga", 0.1667, 0.8333, 0.4182], ["Ga", 0.0, 0.0, 0.4182], ["Ga", 0.1667, 0.3333, 0.4182], ["Ga", 0.3333, 0.6667, 0.4182], ["Ga", 0.3333, 0.1667, 0.4182], ["Ga", 0.5, 0.5, 0.4182], ["Ga", 0.6667, 0.8333, 0.4182], ["Ga", 0.5, 0.0, 0.4182], ["Ga", 0.6667, 0.3333, 0.4182], ["Ga", 0.8333, 0.6667, 0.4182], ["Ga", 0.8333, 0.1667, 0.4182], ["N", 0.1667, 0.6667, 0.4065], ["N", 0.3333, 1.0, 0.4065], ["N", 0.1667, 0.1667, 0.4065], ["N", 0.3333, 0.5, 0.4065], ["N", 0.5, 0.8333, 0.4065], ["N", 0.5, 0.3333, 0.4065], ["N", 0.6667, 0.6667, 0.4065], ["N", 0.8333, 1.0, 0.4065], ["N", 0.6667, 0.1667, 0.4065], ["N", 0.8333, 0.5, 0.4065], ["N", 0.0, 0.8333, 0.4065], ["N", 1.0, 0.3333, 0.4065], ["Ga", 0.1667, 0.6667, 0.3707], ["Ga", 0.3333, 1.0, 0.3707], ["Ga", 0.1667, 0.1667, 0.3707], ["Ga", 0.3333, 0.5, 0.3707], ["Ga", 0.5, 0.8333, 0.3707], ["Ga", 0.5, 0.3333, 0.3707], ["Ga", 0.6667, 0.6667, 0.3707], ["Ga", 0.8333, 1.0, 0.3707], ["Ga", 0.6667, 0.1667, 0.3707], ["Ga", 0.8333, 0.5, 0.3707], ["Ga", 0.0, 0.8333, 0.3707], ["Ga", 1.0, 0.3333, 0.3707], ["N", 0.0, 0.5, 0.359], ["N", 0.1667, 0.8333, 0.359], ["N", 0.0, 0.0, 0.359], ["N", 0.1667, 0.3333, 0.359], ["N", 0.3333, 0.6667, 0.359], ["N", 0.3333, 0.1667, 0.359], ["N", 0.5, 0.5, 0.359], ["N", 0.6667, 0.8333, 0.359], ["N", 0.5, 0.0, 0.359], ["N", 0.6667, 0.3333, 0.359], ["N", 0.8333, 0.6667, 0.359], ["N", 0.8333, 0.1667, 0.359], ["Ga", 0.0, 0.5, 0.3232], ["Ga", 0.1667, 0.8333, 0.3232], ["Ga", 0.0, 0.0, 0.3232], ["Ga", 0.1667, 0.3333, 0.3232], ["Ga", 0.3333, 0.6667, 0.3232], ["Ga", 0.3333, 0.1667, 0.3232], ["Ga", 0.5, 0.5, 0.3232], ["Ga", 0.6667, 0.8333, 0.3232], ["Ga", 0.5, 0.0, 0.3232], ["Ga", 0.6667, 0.3333, 0.3232], ["Ga", 0.8333, 0.6667, 0.3232], ["Ga", 0.8333, 0.1667, 0.3232], ["N", 0.1667, 0.6667, 0.3115], ["N", 0.3333, 1.0, 0.3115], ["N", 0.1667, 0.1667, 0.3115], ["N", 0.3333, 0.5, 0.3115], ["N", 0.5, 0.8333, 0.3115], ["N", 0.5, 0.3333, 0.3115], ["N", 0.6667, 0.6667, 0.3115], ["N", 0.8333, 1.0, 0.3115], ["N", 0.6667, 0.1667, 0.3115], ["N", 0.8333, 0.5, 0.3115], ["N", 0.0, 0.8333, 0.3115], ["N", 1.0, 0.3333, 0.3115], ["H", 0.3333, 1.0, 0.2928], ["H", 0.1667, 0.1667, 0.2928], ["H", 0.3333, 0.5, 0.2928], ["H", 0.5, 0.8333, 0.2928], ["H", 0.6667, 0.6667, 0.2928], ["H", 0.6667, 0.1667, 0.2928], ["H", 0.8333, 0.5, 0.2928], ["H", 0.0, 0.8333, 0.2928], ["H", 1.0, 0.3333, 0.2928], ["Ga", 0.9889, 0.4706, 0.0014], ["Ga", 0.1682, 0.8313, 0.998], ["Ga", 0.0042, 0.0128, 0.9974], ["Ga", 0.1812, 0.3605, 0.9991], ["Ga", 0.3107, 0.6417, 0.9973], ["Ga", 0.3363, 0.1691, 0.0055], ["Ga", 0.5075, 0.5083, 0.9989], ["Ga", 0.666, 0.8346, 0.0055], ["Ga", 0.5123, 0.0082, 0.9964], ["Ga", 0.6698, 0.3365, 0.998], ["Ga", 0.8431, 0.6706, 0.0005], ["Ga", 0.8443, 0.1849, 0.0027], ["N", 0.1566, 0.6591, 0.0107], ["N", 0.3393, 0.0004, 0.0096], ["N", 0.1723, 0.1787, 0.0098], ["N", 0.3485, 0.5073, 0.0135], ["N", 0.4914, 0.8282, 0.0077], ["N", 0.5047, 0.3381, 0.0106], ["N", 0.6752, 0.6718, 0.012], ["N", 0.834, 0.0061, 0.0107], ["N", 0.6667, 0.1701, 0.0123], ["N", 0.8331, 0.4979, 0.0118], ["N", 0.0078, 0.8462, 0.0105], ["N", 0.0156, 0.3309, 0.0164], ["Ga", 0.1651, 0.6653, 0.0468], ["Ga", 0.3339, 0.9979, 0.0472], ["Ga", 0.1655, 0.1691, 0.0472], ["Ga", 0.3346, 0.5005, 0.048], ["Ga", 0.4961, 0.832, 0.0469], ["Ga", 0.5029, 0.336, 0.0476], ["Ga", 0.6674, 0.6654, 0.0481], ["Ga", 0.8355, 0.0024, 0.0478], ["Ga", 0.6659, 0.1673, 0.0475], ["Ga", 0.8334, 0.4992, 0.0474], ["Ga", 0.0016, 0.8355, 0.0467], ["Ga", 0.0023, 0.334, 0.05], ["N", 0.0, 0.5, 0.0592], ["N", 0.1667, 0.8333, 0.0592], ["N", 0.0, 0.0, 0.0592], ["N", 0.1667, 0.3333, 0.0592], ["N", 0.3333, 0.6667, 0.0592], ["N", 0.3333, 0.1667, 0.0592], ["N", 0.5, 0.5, 0.0592], ["N", 0.6667, 0.8333, 0.0592], ["N", 0.5, 0.0, 0.0592], ["N", 0.6667, 0.3333, 0.0592], ["N", 0.8333, 0.6667, 0.0592], ["N", 0.8333, 0.1667, 0.0592], ["Ga", 0.0, 0.5, 0.095], ["Ga", 0.1667, 0.8333, 0.095], ["Ga", 0.0, 0.0, 0.095], ["Ga", 0.1667, 0.3333, 0.095], ["Ga", 0.3333, 0.6667, 0.095], ["Ga", 0.3333, 0.1667, 0.095], ["Ga", 0.5, 0.5, 0.095], ["Ga", 0.6667, 0.8333, 0.095], ["Ga", 0.5, 0.0, 0.095], ["Ga", 0.6667, 0.3333, 0.095], ["Ga", 0.8333, 0.6667, 0.095], ["Ga", 0.8333, 0.1667, 0.095], ["N", 0.1667, 0.6667, 0.1067], ["N", 0.3333, 1.0, 0.1067], ["N", 0.1667, 0.1667, 0.1067], ["N", 0.3333, 0.5, 0.1067], ["N", 0.5, 0.8333, 0.1067], ["N", 0.5, 0.3333, 0.1067], ["N", 0.6667, 0.6667, 0.1067], ["N", 0.8333, 1.0, 0.1067], ["N", 0.6667, 0.1667, 0.1067], ["N", 0.8333, 0.5, 0.1067], ["N", 0.0, 0.8333, 0.1067], ["N", 1.0, 0.3333, 0.1067], ["Ga", 0.1667, 0.6667, 0.1425], ["Ga", 0.3333, 1.0, 0.1425], ["Ga", 0.1667, 0.1667, 0.1425], ["Ga", 0.3333, 0.5, 0.1425], ["Ga", 0.5, 0.8333, 0.1425], ["Ga", 0.5, 0.3333, 0.1425], ["Ga", 0.6667, 0.6667, 0.1425], ["Ga", 0.8333, 1.0, 0.1425], ["Ga", 0.6667, 0.1667, 0.1425], ["Ga", 0.8333, 0.5, 0.1425], ["Ga", 0.0, 0.8333, 0.1425], ["Ga", 1.0, 0.3333, 0.1425], ["N", 0.0, 0.5, 0.1542], ["N", 0.1667, 0.8333, 0.1542], ["N", 0.0, 0.0, 0.1542], ["N", 0.1667, 0.3333, 0.1542], ["N", 0.3333, 0.6667, 0.1542], ["N", 0.3333, 0.1667, 0.1542], ["N", 0.5, 0.5, 0.1542], ["N", 0.6667, 0.8333, 0.1542], ["N", 0.5, 0.0, 0.1542], ["N", 0.6667, 0.3333, 0.1542], ["N", 0.8333, 0.6667, 0.1542], ["N", 0.8333, 0.1667, 0.1542], ["Ga", 0.0, 0.5, 0.19], ["Ga", 0.1667, 0.8333, 0.19], ["Ga", 0.0, 0.0, 0.19], ["Ga", 0.1667, 0.3333, 0.19], ["Ga", 0.3333, 0.6667, 0.19], ["Ga", 0.3333, 0.1667, 0.19], ["Ga", 0.5, 0.5, 0.19], ["Ga", 0.6667, 0.8333, 0.19], ["Ga", 0.5, 0.0, 0.19], ["Ga", 0.6667, 0.3333, 0.19], ["Ga", 0.8333, 0.6667, 0.19], ["Ga", 0.8333, 0.1667, 0.19], ["N", 0.1667, 0.6667, 0.2017], ["N", 0.3333, 1.0, 0.2017], ["N", 0.1667, 0.1667, 0.2017], ["N", 0.3333, 0.5, 0.2017], ["N", 0.5, 0.8333, 0.2017], ["N", 0.5, 0.3333, 0.2017], ["N", 0.6667, 0.6667, 0.2017], ["N", 0.8333, 1.0, 0.2017], ["N", 0.6667, 0.1667, 0.2017], ["N", 0.8333, 0.5, 0.2017], ["N", 0.0, 0.8333, 0.2017], ["N", 1.0, 0.3333, 0.2017], ["H", 0.3333, 1.0, 0.2204], ["H", 0.1667, 0.1667, 0.2204], ["H", 0.3333, 0.5, 0.2204], ["H", 0.5, 0.8333, 0.2204], ["H", 0.6667, 0.6667, 0.2204], ["H", 0.6667, 0.1667, 0.2204], ["H", 0.8333, 0.5, 0.2204], ["H", 0.0, 0.8333, 0.2204], ["H", 1.0, 0.3333, 0.2204], ["O", 0.9854, 0.4875, 0.5491], ["O", 0.0078, 0.1199, 0.6844], ["N", 0.4803, 0.2195, 0.763], ["O", 0.9404, 0.659, 0.9223], ["Ca", 0.6858, 0.5259, 0.9423], ["O", 0.9053, 0.7113, 0.5469], ["O", 0.5333, 0.343, 0.8544], ["O", 0.8561, 0.3664, 0.7619], ["O", 0.2259, 0.563, 0.5958], ["O", 0.7816, 0.3621, 0.8694], ["O", 0.652, 0.3256, 0.9621], ["Ca", 0.8115, 0.0338, 0.7145], ["Ca", 0.9035, 0.5648, 0.6821], ["O", 0.7926, 0.2028, 0.9286], ["Ca", 0.5547, 0.617, 0.669], ["N", 0.3673, 0.2434, 0.7595], ["Al", 0.7336, 0.2198, 0.9578], ["Ca", 0.1125, 0.1175, 0.5605], ["O", 0.9089, 0.3599, 0.6924], ["Ca", 0.8119, 0.079, 0.8223], ["Ca", 0.493, 0.2341, 0.661], ["Ca", 0.0662, 0.3679, 0.569], ["O", 0.6439, 0.0922, 0.7058], ["O", 0.7584, 0.5777, 0.803], ["Ca", 0.0267, 0.5931, 0.9527], ["Ca", 0.4169, 0.6068, 0.9434], ["O", 0.7503, 0.6737, 0.8669], ["Ca", 0.0351, 0.4796, 0.6205], ["Ca", 0.3166, 0.4401, 0.6174], ["O", 0.7022, 0.8195, 0.6916], ["O", 0.7801, 0.0124, 0.8631], ["Ca", 0.7973, 0.7384, 0.7206], ["O", 0.6386, 0.8275, 0.547], ["O", 0.0213, 0.851, 0.7025], ["O", 0.1671, 0.8159, 0.9645], ["O", 0.4488, 0.402, 0.647], ["O", 0.4563, 0.7417, 0.6488], ["Ca", 0.0155, 0.3953, 0.7297], ["Ca", 0.2731, 0.6453, 0.7759], ["Ca", 0.2061, 0.3259, 0.7651], ["O", 0.5368, 0.6536, 0.9084], ["Ca", 0.5458, 0.463, 0.7813], ["O", 0.2271, 0.3459, 0.5476], ["O", 0.5525, 0.6076, 0.5998], ["Al", 0.0939, 0.7652, 0.7211], ["O", 0.7991, 0.2834, 0.8102], ["Ca", 0.254, 0.3106, 0.6737], ["O", 0.3208, 0.7508, 0.5447], ["Ca", 0.8322, 0.7571, 0.8286], ["Ca", 0.5288, 0.5042, 0.8795], ["O", 0.5853, 0.3022, 0.6009], ["Ca", 0.744, 0.0304, 0.569], ["O", 0.6956, 0.2041, 0.6585], ["Ca", 0.2687, 0.0233, 0.7741], ["Ca", 0.2483, 0.6098, 0.6725], ["Ca", 0.0053, 0.8515, 0.9475], ["Ca", 0.8941, 0.9024, 0.6656], ["Ca", 0.709, 0.8273, 0.8859], ["Ca", 0.6427, 0.8273, 0.6162], ["Al", 0.9645, 0.7141, 0.6325], ["Ca", 0.4209, 0.6366, 0.5663], ["O", 0.4476, 0.5983, 0.7787], ["O", 0.8581, 0.6604, 0.9678], ["O", 0.6483, 0.5745, 0.7472], ["Al", 0.7233, 0.2557, 0.6898], ["O", 0.0551, 0.8995, 0.6373], ["O", 0.0063, 0.0461, 0.9639], ["O", 0.91, 0.6088, 0.6051], ["Al", 0.9486, 0.3768, 0.7906], ["O", 0.5403, 0.5251, 0.5485], ["N", 0.8927, 0.3149, 0.9751], ["O", 0.5752, 0.055, 0.964], ["O", 0.388, 0.0085, 0.6428], ["Ca", 0.0762, 0.6975, 0.5693], ["Ca", 0.4046, 0.9685, 0.5633], ["Ca", 0.6706, 0.791, 0.7771], ["O", 0.8087, 0.8966, 0.7446], ["O", 0.5423, 0.9385, 0.5948], ["Ca", 0.7387, 0.7191, 0.5683], ["O", 0.5495, 0.1259, 0.8904], ["Ca", 0.114, 0.0785, 0.7146], ["O", 0.3037, 0.1306, 0.6896], ["Ca", 0.9619, 0.1053, 0.6134], ["O", 0.2382, 0.8849, 0.59], ["O", 0.7871, 0.0009, 0.6435], ["Ca", 0.7708, 0.1701, 0.887], ["O", 0.3056, 0.1102, 0.5476], ["N", 0.6372, 0.3527, 0.698], ["O", 0.1904, 0.2056, 0.5981], ["Ca", 0.7274, 0.4063, 0.8306], ["O", 0.1962, 0.7414, 0.6993], ["N", 0.206, 0.4961, 0.9701], ["Ca", 0.2037, 0.9042, 0.6702], ["Ca", 0.9276, 0.2311, 0.6607], ["Ca", 0.6489, 0.1496, 0.6177], ["O", 0.8699, 0.9218, 0.8045], ["Ca", 0.5953, 0.9493, 0.6684], ["O", 0.8082, 0.6556, 0.6513], ["Ca", 0.935, 0.6293, 0.772], ["O", 0.9328, 0.6084, 0.7276], ["O", 0.2266, 0.5112, 0.745], ["Ca", 0.4629, 0.3186, 0.567], ["Ca", 0.789, 0.3897, 0.5763], ["O", 0.626, 0.2725, 0.5479], ["O", 0.145, 0.3976, 0.6479], ["Ca", 0.0088, 0.244, 0.9499], ["O", 0.1571, 0.8395, 0.7509], ["Al", 0.6003, 0.2893, 0.8781], ["Ca", 0.6497, 0.5006, 0.6209], ["Ca", 0.3403, 0.8073, 0.6178], ["Ca", 0.2483, 0.0464, 0.6145], ["O", 0.0724, 0.6586, 0.6489], ["Ca", 0.7182, 0.4259, 0.7359], ["O", 0.0309, 0.2762, 0.7919], ["O", 0.8364, 0.9262, 0.5899], ["Ca", 0.4617, 0.1543, 0.7174], ["O", 0.9261, 0.1565, 0.5446], ["O", 0.3662, 0.5178, 0.6928], ["O", 0.6081, 0.3916, 0.905], ["O", 0.0597, 0.5603, 0.7931], ["N", 0.8795, 0.2639, 0.5998], ["O", 0.0306, 0.1947, 0.7382], ["Ca", 0.5219, 0.1662, 0.9275], ["Ca", 0.6558, 0.1755, 0.7772], ["Ca", 0.9081, 0.0687, 0.7715], ["Ca", 0.847, 0.5665, 0.8884], ["Ca", 0.4385, 0.5647, 0.7312], ["O", 0.5238, 0.5327, 0.9657], ["O", 0.6792, 0.9972, 0.7856]]}, "structure_after_r2scan": {"lattice_angstrom": [[9.567, 5.524, 0.0], [-9.567, 5.524, 0.0], [0.0, 0.0, 54.67]], "sites_fractional": [["Ga", 0.9875, 0.492, 0.5157], ["Ga", 0.1674, 0.8309, 0.5079], ["Ga", 0.9947, 0.9984, 0.5059], ["Ga", 0.1745, 0.3415, 0.5156], ["Ga", 0.3278, 0.6786, 0.5142], ["Ga", 0.328, 0.1583, 0.5149], ["Ga", 0.5027, 0.5028, 0.515], ["Ga", 0.6578, 0.8253, 0.5144], ["Ga", 0.5082, 0.001, 0.511], ["Ga", 0.6579, 0.3258, 0.5154], ["Ga", 0.8352, 0.6673, 0.5152], ["Ga", 0.8465, 0.164, 0.5149], ["N", 0.1537, 0.6585, 0.5009], ["N", 0.3361, 0.9984, 0.5011], ["N", 0.1652, 0.1677, 0.502], ["N", 0.3366, 0.5102, 0.503], ["N", 0.4978, 0.8319, 0.5003], ["N", 0.4912, 0.328, 0.5023], ["N", 0.67, 0.6663, 0.5019], ["N", 0.8252, 0.9917, 0.5004], ["N", 0.6775, 0.1684, 0.5023], ["N", 0.8248, 0.4958, 0.5026], ["N", 0.0018, 0.8339, 0.5005], ["N", 0.0052, 0.3357, 0.5025], ["Ga", 0.1649, 0.663, 0.4654], ["Ga", 0.3351, 0.0016, 0.465], ["Ga", 0.1691, 0.17, 0.4656], ["Ga", 0.3346, 0.5019, 0.467], ["Ga", 0.4997, 0.8324, 0.4653], ["Ga", 0.4997, 0.3338, 0.4667], ["Ga", 0.6669, 0.6663, 0.4665], ["Ga", 0.8292, 0.999, 0.465], ["Ga", 0.6695, 0.1685, 0.4662], ["Ga", 0.832, 0.4991, 0.4669], ["Ga", 0.9985, 0.8311, 0.4644], ["Ga", 0.0012, 0.3342, 0.4668], ["N", 0.0, 0.5, 0.454], ["N", 0.1667, 0.8333, 0.454], ["N", 0.0, 0.0, 0.454], ["N", 0.1667, 0.3333, 0.454], ["N", 0.3333, 0.6667, 0.454], ["N", 0.3333, 0.1667, 0.454], ["N", 0.5, 0.5, 0.454], ["N", 0.6667, 0.8333, 0.454], ["N", 0.5, 0.0, 0.454], ["N", 0.6667, 0.3333, 0.454], ["N", 0.8333, 0.6667, 0.454], ["N", 0.8333, 0.1667, 0.454], ["Ga", 0.0, 0.5, 0.4182], ["Ga", 0.1667, 0.8333, 0.4182], ["Ga", 0.0, 0.0, 0.4182], ["Ga", 0.1667, 0.3333, 0.4182], ["Ga", 0.3333, 0.6667, 0.4182], ["Ga", 0.3333, 0.1667, 0.4182], ["Ga", 0.5, 0.5, 0.4182], ["Ga", 0.6667, 0.8333, 0.4182], ["Ga", 0.5, 0.0, 0.4182], ["Ga", 0.6667, 0.3333, 0.4182], ["Ga", 0.8333, 0.6667, 0.4182], ["Ga", 0.8333, 0.1667, 0.4182], ["N", 0.1667, 0.6667, 0.4065], ["N", 0.3333, 1.0, 0.4065], ["N", 0.1667, 0.1667, 0.4065], ["N", 0.3333, 0.5, 0.4065], ["N", 0.5, 0.8333, 0.4065], ["N", 0.5, 0.3333, 0.4065], ["N", 0.6667, 0.6667, 0.4065], ["N", 0.8333, 1.0, 0.4065], ["N", 0.6667, 0.1667, 0.4065], ["N", 0.8333, 0.5, 0.4065], ["N", 0.0, 0.8333, 0.4065], ["N", 1.0, 0.3333, 0.4065], ["Ga", 0.1667, 0.6667, 0.3707], ["Ga", 0.3333, 1.0, 0.3707], ["Ga", 0.1667, 0.1667, 0.3707], ["Ga", 0.3333, 0.5, 0.3707], ["Ga", 0.5, 0.8333, 0.3707], ["Ga", 0.5, 0.3333, 0.3707], ["Ga", 0.6667, 0.6667, 0.3707], ["Ga", 0.8333, 1.0, 0.3707], ["Ga", 0.6667, 0.1667, 0.3707], ["Ga", 0.8333, 0.5, 0.3707], ["Ga", 0.0, 0.8333, 0.3707], ["Ga", 1.0, 0.3333, 0.3707], ["N", 0.0, 0.5, 0.359], ["N", 0.1667, 0.8333, 0.359], ["N", 0.0, 0.0, 0.359], ["N", 0.1667, 0.3333, 0.359], ["N", 0.3333, 0.6667, 0.359], ["N", 0.3333, 0.1667, 0.359], ["N", 0.5, 0.5, 0.359], ["N", 0.6667, 0.8333, 0.359], ["N", 0.5, 0.0, 0.359], ["N", 0.6667, 0.3333, 0.359], ["N", 0.8333, 0.6667, 0.359], ["N", 0.8333, 0.1667, 0.359], ["Ga", 0.0, 0.5, 0.3232], ["Ga", 0.1667, 0.8333, 0.3232], ["Ga", 0.0, 0.0, 0.3232], ["Ga", 0.1667, 0.3333, 0.3232], ["Ga", 0.3333, 0.6667, 0.3232], ["Ga", 0.3333, 0.1667, 0.3232], ["Ga", 0.5, 0.5, 0.3232], ["Ga", 0.6667, 0.8333, 0.3232], ["Ga", 0.5, 0.0, 0.3232], ["Ga", 0.6667, 0.3333, 0.3232], ["Ga", 0.8333, 0.6667, 0.3232], ["Ga", 0.8333, 0.1667, 0.3232], ["N", 0.1667, 0.6667, 0.3115], ["N", 0.3333, 1.0, 0.3115], ["N", 0.1667, 0.1667, 0.3115], ["N", 0.3333, 0.5, 0.3115], ["N", 0.5, 0.8333, 0.3115], ["N", 0.5, 0.3333, 0.3115], ["N", 0.6667, 0.6667, 0.3115], ["N", 0.8333, 1.0, 0.3115], ["N", 0.6667, 0.1667, 0.3115], ["N", 0.8333, 0.5, 0.3115], ["N", 0.0, 0.8333, 0.3115], ["N", 1.0, 0.3333, 0.3115], ["H", 0.3333, 1.0, 0.2928], ["H", 0.1667, 0.1667, 0.2928], ["H", 0.3333, 0.5, 0.2928], ["H", 0.5, 0.8333, 0.2928], ["H", 0.6667, 0.6667, 0.2928], ["H", 0.6667, 0.1667, 0.2928], ["H", 0.8333, 0.5, 0.2928], ["H", 0.0, 0.8333, 0.2928], ["H", 1.0, 0.3333, 0.2928], ["Ga", 0.9973, 0.4696, 0.9981], ["Ga", 0.1697, 0.8347, 0.9973], ["Ga", 0.0015, 0.009, 0.9978], ["Ga", 0.1786, 0.356, 0.9995], ["Ga", 0.3106, 0.6443, 0.9985], ["Ga", 0.3357, 0.1712, 0.9996], ["Ga", 0.5064, 0.5059, 0.9992], ["Ga", 0.6662, 0.8322, 0.0055], ["Ga", 0.509, 0.0037, 0.9976], ["Ga", 0.6692, 0.3303, 0.9977], ["Ga", 0.8438, 0.6661, 0.0003], ["Ga", 0.8414, 0.1815, 0.0022], ["N", 0.158, 0.6644, 0.0109], ["N", 0.3387, 0.0017, 0.0096], ["N", 0.17, 0.176, 0.0099], ["N", 0.3463, 0.5055, 0.0135], ["N", 0.4919, 0.8259, 0.0088], ["N", 0.5055, 0.337, 0.0105], ["N", 0.676, 0.6698, 0.0119], ["N", 0.8321, 0.004, 0.0111], ["N", 0.665, 0.166, 0.0125], ["N", 0.8361, 0.4935, 0.0108], ["N", 0.0063, 0.843, 0.0105], ["N", 0.0127, 0.3297, 0.0158], ["Ga", 0.1643, 0.6661, 0.0465], ["Ga", 0.3336, 0.9997, 0.0464], ["Ga", 0.1669, 0.169, 0.0467], ["Ga", 0.3343, 0.5001, 0.0481], ["Ga", 0.4958, 0.832, 0.0469], ["Ga", 0.5013, 0.3339, 0.0468], ["Ga", 0.6677, 0.6649, 0.0479], ["Ga", 0.8355, 0.0025, 0.0477], ["Ga", 0.6657, 0.1672, 0.0475], ["Ga", 0.834, 0.498, 0.0466], ["Ga", 0.0017, 0.8351, 0.0465], ["Ga", 0.0022, 0.3345, 0.0494], ["N", 0.0, 0.5, 0.0592], ["N", 0.1667, 0.8333, 0.0592], ["N", 0.0, 0.0, 0.0592], ["N", 0.1667, 0.3333, 0.0592], ["N", 0.3333, 0.6667, 0.0592], ["N", 0.3333, 0.1667, 0.0592], ["N", 0.5, 0.5, 0.0592], ["N", 0.6667, 0.8333, 0.0592], ["N", 0.5, 0.0, 0.0592], ["N", 0.6667, 0.3333, 0.0592], ["N", 0.8333, 0.6667, 0.0592], ["N", 0.8333, 0.1667, 0.0592], ["Ga", 0.0, 0.5, 0.095], ["Ga", 0.1667, 0.8333, 0.095], ["Ga", 0.0, 0.0, 0.095], ["Ga", 0.1667, 0.3333, 0.095], ["Ga", 0.3333, 0.6667, 0.095], ["Ga", 0.3333, 0.1667, 0.095], ["Ga", 0.5, 0.5, 0.095], ["Ga", 0.6667, 0.8333, 0.095], ["Ga", 0.5, 0.0, 0.095], ["Ga", 0.6667, 0.3333, 0.095], ["Ga", 0.8333, 0.6667, 0.095], ["Ga", 0.8333, 0.1667, 0.095], ["N", 0.1667, 0.6667, 0.1067], ["N", 0.3333, 1.0, 0.1067], ["N", 0.1667, 0.1667, 0.1067], ["N", 0.3333, 0.5, 0.1067], ["N", 0.5, 0.8333, 0.1067], ["N", 0.5, 0.3333, 0.1067], ["N", 0.6667, 0.6667, 0.1067], ["N", 0.8333, 1.0, 0.1067], ["N", 0.6667, 0.1667, 0.1067], ["N", 0.8333, 0.5, 0.1067], ["N", 0.0, 0.8333, 0.1067], ["N", 1.0, 0.3333, 0.1067], ["Ga", 0.1667, 0.6667, 0.1425], ["Ga", 0.3333, 1.0, 0.1425], ["Ga", 0.1667, 0.1667, 0.1425], ["Ga", 0.3333, 0.5, 0.1425], ["Ga", 0.5, 0.8333, 0.1425], ["Ga", 0.5, 0.3333, 0.1425], ["Ga", 0.6667, 0.6667, 0.1425], ["Ga", 0.8333, 1.0, 0.1425], ["Ga", 0.6667, 0.1667, 0.1425], ["Ga", 0.8333, 0.5, 0.1425], ["Ga", 0.0, 0.8333, 0.1425], ["Ga", 1.0, 0.3333, 0.1425], ["N", 0.0, 0.5, 0.1542], ["N", 0.1667, 0.8333, 0.1542], ["N", 0.0, 0.0, 0.1542], ["N", 0.1667, 0.3333, 0.1542], ["N", 0.3333, 0.6667, 0.1542], ["N", 0.3333, 0.1667, 0.1542], ["N", 0.5, 0.5, 0.1542], ["N", 0.6667, 0.8333, 0.1542], ["N", 0.5, 0.0, 0.1542], ["N", 0.6667, 0.3333, 0.1542], ["N", 0.8333, 0.6667, 0.1542], ["N", 0.8333, 0.1667, 0.1542], ["Ga", 0.0, 0.5, 0.19], ["Ga", 0.1667, 0.8333, 0.19], ["Ga", 0.0, 0.0, 0.19], ["Ga", 0.1667, 0.3333, 0.19], ["Ga", 0.3333, 0.6667, 0.19], ["Ga", 0.3333, 0.1667, 0.19], ["Ga", 0.5, 0.5, 0.19], ["Ga", 0.6667, 0.8333, 0.19], ["Ga", 0.5, 0.0, 0.19], ["Ga", 0.6667, 0.3333, 0.19], ["Ga", 0.8333, 0.6667, 0.19], ["Ga", 0.8333, 0.1667, 0.19], ["N", 0.1667, 0.6667, 0.2017], ["N", 0.3333, 1.0, 0.2017], ["N", 0.1667, 0.1667, 0.2017], ["N", 0.3333, 0.5, 0.2017], ["N", 0.5, 0.8333, 0.2017], ["N", 0.5, 0.3333, 0.2017], ["N", 0.6667, 0.6667, 0.2017], ["N", 0.8333, 1.0, 0.2017], ["N", 0.6667, 0.1667, 0.2017], ["N", 0.8333, 0.5, 0.2017], ["N", 0.0, 0.8333, 0.2017], ["N", 1.0, 0.3333, 0.2017], ["H", 0.3333, 1.0, 0.2204], ["H", 0.1667, 0.1667, 0.2204], ["H", 0.3333, 0.5, 0.2204], ["H", 0.5, 0.8333, 0.2204], ["H", 0.6667, 0.6667, 0.2204], ["H", 0.6667, 0.1667, 0.2204], ["H", 0.8333, 0.5, 0.2204], ["H", 0.0, 0.8333, 0.2204], ["H", 1.0, 0.3333, 0.2204], ["O", 0.9601, 0.4752, 0.5489], ["O", 0.9366, 0.076, 0.6863], ["N", 0.4272, 0.1946, 0.7638], ["O", 0.931, 0.6616, 0.9206], ["Ca", 0.6741, 0.5106, 0.9444], ["O", 0.8852, 0.714, 0.547], ["O", 0.4751, 0.3037, 0.8619], ["O", 0.8012, 0.3329, 0.7658], ["O", 0.1749, 0.5349, 0.597], ["O", 0.7297, 0.3326, 0.8742], ["O", 0.6358, 0.3041, 0.9619], ["Ca", 0.7514, 0.0058, 0.716], ["Ca", 0.8573, 0.5411, 0.6815], ["O", 0.795, 0.1714, 0.9292], ["Ca", 0.4814, 0.5698, 0.6709], ["N", 0.306, 0.2217, 0.7589], ["Al", 0.7217, 0.2009, 0.9557], ["Ca", 0.0913, 0.1099, 0.5611], ["O", 0.8432, 0.3302, 0.6968], ["Ca", 0.7634, 0.0439, 0.8251], ["Ca", 0.4285, 0.1957, 0.6636], ["Ca", 0.0262, 0.3455, 0.5698], ["O", 0.5827, 0.0558, 0.7036], ["O", 0.6877, 0.5102, 0.8063], ["Ca", 0.0299, 0.604, 0.9503], ["Ca", 0.3927, 0.5873, 0.9438], ["O", 0.7018, 0.652, 0.8677], ["Ca", 0.9809, 0.4441, 0.6215], ["Ca", 0.2617, 0.4089, 0.6189], ["O", 0.6321, 0.7789, 0.6914], ["O", 0.7237, 0.9879, 0.8649], ["Ca", 0.7243, 0.6937, 0.7208], ["O", 0.6277, 0.8179, 0.5468], ["O", 0.9361, 0.7883, 0.6988], ["O", 0.1714, 0.8313, 0.9631], ["O", 0.3852, 0.3603, 0.6476], ["O", 0.3887, 0.6936, 0.6498], ["Ca", 0.9687, 0.3792, 0.7328], ["Ca", 0.2238, 0.5791, 0.7866], ["Ca", 0.1253, 0.2651, 0.768], ["O", 0.4995, 0.647, 0.9088], ["Ca", 0.4781, 0.4169, 0.7844], ["O", 0.2058, 0.3458, 0.5488], ["O", 0.4976, 0.5699, 0.5999], ["Al", 0.0255, 0.7343, 0.7208], ["O", 0.7291, 0.23, 0.8133], ["Ca", 0.1762, 0.2546, 0.6746], ["O", 0.3066, 0.7354, 0.545], ["Ca", 0.7164, 0.6918, 0.8278], ["Ca", 0.4843, 0.488, 0.8821], ["O", 0.5432, 0.2727, 0.6003], ["Ca", 0.7114, 0.0113, 0.5704], ["O", 0.6478, 0.2053, 0.6593], ["Ca", 0.2185, 0.0027, 0.7717], ["Ca", 0.1794, 0.5619, 0.6733], ["Ca", 0.9948, 0.85, 0.9466], ["Ca", 0.828, 0.8621, 0.6666], ["Ca", 0.6797, 0.8122, 0.8886], ["Ca", 0.5906, 0.7945, 0.6171], ["Al", 0.9077, 0.6832, 0.6318], ["Ca", 0.3748, 0.5962, 0.5668], ["O", 0.4121, 0.5712, 0.7932], ["O", 0.86, 0.655, 0.9674], ["O", 0.5713, 0.542, 0.7492], ["Al", 0.6575, 0.2299, 0.692], ["O", 0.9988, 0.8681, 0.6375], ["O", 0.9881, 0.0298, 0.9645], ["O", 0.861, 0.5849, 0.6037], ["Al", 0.8832, 0.3274, 0.795], ["O", 0.5191, 0.5144, 0.5481], ["N", 0.8803, 0.2993, 0.9739], ["O", 0.5634, 0.0383, 0.9644], ["O", 0.33, 0.9707, 0.6441], ["Ca", 0.0303, 0.6758, 0.5712], ["Ca", 0.371, 0.9439, 0.5656], ["Ca", 0.6007, 0.7483, 0.7743], ["O", 0.7798, 0.8687, 0.7432], ["O", 0.4971, 0.9101, 0.5962], ["Ca", 0.7086, 0.7009, 0.5697], ["O", 0.5063, 0.1229, 0.9032], ["Ca", 0.0336, 0.017, 0.7176], ["O", 0.2283, 0.0856, 0.6895], ["Ca", 0.9128, 0.081, 0.6158], ["O", 0.195, 0.8631, 0.5904], ["O", 0.7217, 0.9747, 0.6446], ["Ca", 0.7141, 0.1385, 0.891], ["O", 0.2836, 0.1031, 0.5471], ["N", 0.5613, 0.3163, 0.7015], ["O", 0.1409, 0.1805, 0.5993], ["Ca", 0.6542, 0.3466, 0.8359], ["O", 0.0987, 0.669, 0.6996], ["N", 0.1868, 0.5016, 0.9726], ["Ca", 0.1392, 0.8643, 0.6704], ["Ca", 0.858, 0.1957, 0.6645], ["Ca", 0.6044, 0.1212, 0.6197], ["O", 0.7832, 0.8701, 0.8045], ["Ca", 0.5309, 0.9017, 0.6704], ["O", 0.7505, 0.6208, 0.65], ["Ca", 0.8601, 0.5635, 0.7785], ["O", 0.8809, 0.595, 0.7362], ["O", 0.1807, 0.4682, 0.7523], ["Ca", 0.4396, 0.3078, 0.5668], ["Ca", 0.7502, 0.3665, 0.5781], ["O", 0.6068, 0.2753, 0.5468], ["O", 0.0739, 0.3503, 0.6485], ["Ca", 0.9941, 0.2208, 0.9489], ["O", 0.1346, 0.8858, 0.7384], ["Al", 0.5573, 0.2767, 0.887], ["Ca", 0.5879, 0.4603, 0.6225], ["Ca", 0.2882, 0.7748, 0.6188], ["Ca", 0.1964, 0.0167, 0.616], ["O", 0.0154, 0.6263, 0.6479], ["Ca", 0.6528, 0.3938, 0.7385], ["O", 0.9586, 0.22, 0.7964], ["O", 0.7848, 0.8959, 0.5932], ["Ca", 0.3765, 0.1129, 0.7202], ["O", 0.9029, 0.1397, 0.5454], ["O", 0.2873, 0.4619, 0.6938], ["O", 0.5939, 0.4155, 0.9074], ["O", 0.0007, 0.5091, 0.7988], ["N", 0.833, 0.2343, 0.599], ["O", 0.9642, 0.1653, 0.7396], ["Ca", 0.439, 0.1094, 0.9405], ["Ca", 0.5928, 0.1418, 0.7783], ["Ca", 0.8319, 0.0246, 0.7721], ["Ca", 0.8119, 0.555, 0.8886], ["Ca", 0.3542, 0.4594, 0.7315], ["O", 0.5174, 0.5346, 0.9663], ["O", 0.6076, 0.9564, 0.7786]]}, "definitions": "The barrier for holes is the channel's valence edge less the insulator's, and that for electrons is the insulator's conduction edge less the channel's. By our own rule, the glass's valence edge passes over one filled level for every 20 anions, which in oxides usually puts it 0.2 to 0.7 eV under the highest, and with nitrogen can put it further. Its conduction edge passes over up to as many empty levels that are spread over fewer than ten atoms.", "notes_on_the_results": {"why_null": "Most of this design's stacks have no gap, so charge can cross their interfaces and pin the line-up. The mean barriers are left null, as are those of each stack with no gap."}, "run_times": ["r²SCAN and HSE06 on the channel's crystal (4 atoms): 11 s on 16 vCPUs (Intel Xeon).", "melt, quench and vibrations of the glass with PET-MAD, 6 runs (116 atoms): 1,103 to 1,540 s each on 4 vCPUs (AMD EPYC, Intel Xeon).", "r²SCAN relaxation of the glass in the DFT code, 6 runs (116 atoms): 385 to 1,664 s each on 16 vCPUs (Intel Xeon).", "levels of the glass in the DFT code, once with HSE06 and twice with dielectric-dependent PBE0, 6 runs (116 atoms): 487 to 954 s each on 16 vCPUs (Intel Xeon).", "melt and quench of the insulator on the channel with PET-MAD, 10 runs (297 atoms): 513 to 1,358 s each on 16 vCPUs (AMD EPYC, Intel Xeon).", "r²SCAN relaxation of the stack in the DFT code, 10 runs (387 atoms): 1,039 to 2,640 s each on 16 vCPUs (Intel Xeon)."]}